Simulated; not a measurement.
{"property": "XPS core-level shifts at a defect", "host": "α-Al₂O₃", "formula": "Al2O3", "space_group": "R-3c", "defect": "Os on a site of Al", "symbol": "Os_Al(-1)", "charge": -1, "series": ["Core-level shifts of the host's atoms around a guest on a site of Al in α-Al₂O₃"], "method": "Every value is calculated by DFT, and not measured, in the plane-wave PAW program VASP 6.6.1. The cell has 190 sites, on a lattice from r²SCAN in our DFT code, with one mean-value k-point, a cutoff of 410 eV and the PAW files Al_GW, O and Os_pv. The start is the lowest state of this charge in an earlier search of many sites, shapes and spins, in r²SCAN and HSE06. Its relaxation is in the meta-GGA r²SCAN, as a closed shell. That state's bonds, charges and core levels are used to choose at most three atoms, within 5.5 Å of the defect. On that structure, r²SCAN, the screened hybrid HSE06 and the GGA PBEsol give each one's binding energy as the difference of two total energies (ΔSCF), without and with a whole core hole. Its electron leaves the cell, the valence electrons relax, and the atoms and the other core electrons are held. The hole has no spin, and there is no spin–orbit coupling. Such an energy holds a constant of the PAW file, so only its shift is given, from a reference in the same supercell. Our own code aligns each cell with the perfect one by its far atoms' core levels, and takes out the potential of a charged defect's images, as Kumagai and Oba's point charges (Phys. Rev. B 89, 195205) in the crystal's calculated static permittivity. Bader charges are from critic2, with the smooth valence density summed in the whole density's basins, so they can differ from all-electron ones. The warm-ups start from neutral atoms' density, which in a charged cell draws a harmless warning from VASP's mixer (BRMIX).", "definitions": "A positive shift is to a higher binding energy. It's that between two peaks of one sample, with one Fermi level, in the limit of few defects. A defect that moves the Fermi level also moves all the peaks together, which isn't counted. A charged defect's own potential is counted, with no screening by free carriers or by a nearby defect of the other sign. The initial-state part is from the Kohn–Sham core level in the ground state, and the screening part is the rest, which is negative where the electrons screen the hole better than at the reference. The final state is the one that an SCF with a closed shell reached, and there are no satellites, widths or intensities. Few atoms lie beside a dilute defect, so a shift doesn't show that its peak could be seen. A small v is a vacancy.", "lab_check": "This method missed its lab check, whose mark was a mean miss of 25%. On 36 shifts of a host's atom with one or two known bonds changed, r²SCAN's mean miss was 0.63 eV, or 56% of the measured shifts' mean size (59% in HSE06 and 52% in PBEsol). Of the 34 that were measured at 0.3 eV or more, it gave 33 the right sign and 1 almost no shift, but it gave the smaller shift of Si–H in silicon the wrong sign. All are lines of O, C, Si, Ge or As, so no metal's line was checked, and none was measured at a lone defect in a bulk crystal. They are of the same bond at a surface, at an interface or in a film, where its strain, screening and charge differ. Our shift was too large in 13 of the 14 where our defect was charged (mostly O–H), and too small in 15 of the 22 where it was neutral. On 6 shifts between two forms of a guest, mostly in heavily doped or implanted samples, r²SCAN's mean miss was 2.55 eV (89%), with every sign right. Most of that miss is from two shifts in SiO₂ between forms of opposite charge, which it made about 2.5 times too large.", "known_error": "In our tests in r²SCAN, a cell about twice as large moved 35 shifts at 16 charged defects by a mean 0.02 eV (1.5% of their mean size) and at most 0.08, and 12 shifts at 6 neutral ones by a mean 0.04 eV (6%) and at most 0.15, at a deep defect in silicon. A cutoff of 600 eV with harder PAW files for the light elements moved 20 shifts by a mean 0.01 eV (0.7%). Like atoms' core levels in the perfect cells differ by up to 0.04 eV, and mostly by under 0.01, so a shift of under 0.1 eV means little. Searching 47 defects again, with three times the random moves, found a state that was over 0.1 eV lower at 5 of their 154 stable charges (3%), all in oxides.", "notes": ["Os's own line isn't given, as this defect is the reference for Os's other forms in this crystal.", "In our tests on a few gas molecules, the frozen core of this PAW file for Al put two Al 2p shifts a mean 0.15 eV (12%) off all-electron ΔSCF's in PySCF."], "lines": [{"line": "O 1s", "atom": "O2", "which": "the O whose bonds the defect changes most, or one of several such, which is on or near a site of its own, 2.1 Å from the nearest part of the defect", "neighbours_in_r²SCAN": "3 Al at 1.79 to 1.93 Å and 1 Os at 2.09 Å", "Bader_charge_in_r²SCAN_e": -1.56, "against": "the line of O in the perfect crystal", "shift_eV": {"r²SCAN": -0.87, "HSE06": -0.83, "PBEsol": -0.79}, "agreement_between_methods": "The three methods agree on the sign. They span 0.08 eV, or 10% of their mean size.", "parts_in_r²SCAN_eV": {"initial_state": -0.65, "screening": -0.22}, "alignment_and_images_included_in_r²SCAN_eV": -0.32, "reference_sites_in_r²SCAN": [{"neighbours": "4 Al at 1.86 to 1.97 Å", "Bader_charge_e": -1.67}]}, {"line": "Al 2p", "atom": "Al15", "which": "of the Al at and around the defect, the one with the largest initial-state shift, which is on or near a site of its own, 3.3 Å from the nearest part of the defect", "neighbours_in_r²SCAN": "6 O at 1.79 to 2.01 Å", "Bader_charge_in_r²SCAN_e": 2.51, "against": "the line of Al in the perfect crystal", "shift_eV": {"r²SCAN": -0.55, "HSE06": -0.54, "PBEsol": -0.54}, "agreement_between_methods": "The three methods agree on the sign. They span 0.01 eV, or 2% of their mean size.", "parts_in_r²SCAN_eV": {"initial_state": -0.51, "screening": -0.04}, "alignment_and_images_included_in_r²SCAN_eV": -0.31, "reference_sites_in_r²SCAN": [{"neighbours": "6 O at 1.86 to 1.97 Å", "Bader_charge_e": 2.51}]}], "structure_in_r²SCAN": {"shape": "One Os lies on a 6-fold site of Al, with 6 O at 2.09 to 2.10 Å and 1 Al at 2.55 Å.", "largest_force_eV_per_Å": 0.02, "nearest_and_most_shifted_atoms": {"columns": "atom, x, y and z (Å from the defect's middle), Bader charge (e), and initial-state shift (eV; Al 2p and O 1s) from its own site in the perfect crystal, or for one of the defect's own atoms from its reference", "rows": ["Os1 0.000 0.000 0.000 +0.99 –", "O2 -0.804 -1.648 -1.009 -1.56 -0.65", "O3 1.830 0.128 -1.008 -1.56 -0.64", "O4 -1.025 1.521 -1.009 -1.56 -0.65", "O5 0.821 1.368 1.359 -1.55 -0.33", "O6 -1.595 0.027 1.360 -1.55 -0.33", "O7 0.775 -1.395 1.360 -1.55 -0.33", "Al8 0.000 0.000 2.553 +2.51 -0.27", "Al9 -2.361 1.366 0.369 +2.51 -0.41", "Al10 -0.002 -2.728 0.369 +2.51 -0.41", "Al11 2.364 1.362 0.369 +2.51 -0.41", "O12 -3.119 0.112 -0.940 -1.67 -0.37", "O13 1.463 -2.757 -0.940 -1.67 -0.37", "O14 1.657 2.646 -0.940 -1.67 -0.36", "Al15 -2.396 -1.371 -1.786 +2.51 -0.51", "Al16 2.387 -1.389 -1.786 +2.51 -0.51", "Al17 0.011 2.762 -1.787 +2.51 -0.51", "Al18 -0.021 -2.762 -2.274 +2.51 -0.50", "Al19 -2.381 1.400 -2.274 +2.51 -0.50"]}, "primitive_cell_Å": ["-4.7596 0.0000 0.0000", "2.3798 -4.1219 0.0000", "-2.3798 1.3740 4.3321"], "supercell_matrix": [[-2, -3, -1], [0, 2, -1], [3, 0, -1]], "nearest_image_Å": 12.7}, "run_times": ["r²SCAN relaxation in VASP, with core levels and a triplet's single point (190 atoms): 870 s on 16 vCPUs (AMD EPYC).", "r²SCAN relaxation of the perfect cell in VASP, with core levels and Bader charges (190 atoms): 284 s on 16 vCPUs (AMD EPYC).", "r²SCAN single point in VASP, and its Bader charges in critic2, 2 runs (190 atoms): 226 to 278 s each on 16 vCPUs (AMD EPYC).", "r²SCAN single points without a core hole and with each, in VASP, from a semilocal warm-up, 3 runs (190 atoms): 305 to 694 s each on 16 vCPUs (AMD EPYC).", "HSE06 single point without a core hole, in VASP, from a semilocal warm-up, 2 runs (190 atoms): 977 to 979 s each on 16 vCPUs (AMD EPYC, Intel Xeon).", "HSE06 single point with a core hole, in VASP, from a semilocal warm-up, 4 runs (190 atoms): 1,034 to 1,152 s each on 16 vCPUs (AMD EPYC, Intel Xeon).", "PBEsol single points without a core hole and with each, in VASP, from a semilocal warm-up, 3 runs (190 atoms): 177 to 303 s each on 16 vCPUs (AMD EPYC).", "PBEsol single point without a core hole, in VASP, from a semilocal warm-up (190 atoms): 63 s on 16 vCPUs (Intel Xeon)."]}